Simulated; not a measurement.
{"material": "NbPtSi on 6H-SiC(000-1)", "family": "contacts to silicon carbide", "design": {"semiconductor": "6H-SiC", "face": "(000-1)", "contact": "NbPtSi"}, "name": "NbPtSi on 6H-SiC(000-1)", "semiconductor": "6H-SiC", "semiconductor_face": "(000-1)", "contact": "NbPtSi", "contact_structure": "relaxed from COD 1522281", "contact_space_group": "Pnma", "spin": "none, so any magnetic order is left out", "terminating_element": null, "segregated_element": null, "method": "Periodic cells of alternating semiconductor and contact, each with two interfaces and its own orientation of the contact, which takes the strain. The learned potential PET-MAD chose each cell's endings and arrangement. Our DFT code then relaxed all but the semiconductor's middle in r²SCAN (PAW, 480 eV). A barrier joins r²SCAN's Fermi level to the bulk's HSE06 band edges through the electrostatic potential in that middle, with spin–orbit coupling in the valence edge. It is the named face's, and the interface energy is the mean of that face's and the opposite one's. The interface energy is against the bulk semiconductor and the strained contact, whose strain energy is the learned potential's, at the chemical potentials given, which are in the middle of any range that is left free, and against the pure element for any added atoms. That with no reservoir has each cell at the potentials that favour it least, of those that the two crystals allow. A relaxation has settled once its forces are under 0.12 eV/Å and the next step promises under 0.03 eV, or once they are under 0.35 eV/Å and two steps have gained under 0.03 eV.", "check_against_measurements": {"summary": "This method failed its comparison with measurements on such contacts. Against 8 published barriers of cleanly laid or reacted contacts on bare 6H-SiC, it was 0.39 eV off (root mean square), and 0.18 eV too high on average. Seven more, on oxygen-covered 3C-SiC, were 0.71 eV too low. Over all 15, the difference between two contacts was 0.51 eV off, which is worse than the 0.41 eV of predicting none, and had the right sign in only 12 of 23 pairs that differ by 0.2 eV or more. Most compounds, and interface energies, are unchecked. The calculated gaps are 0.11 to 0.14 eV under the measured ones in Hara's thesis (Kyoto University). So these values are this method's, and aren't known to be a real contact's.", "properties": {}}, "notes": ["with one cell, the barrier is that of the arrangement found, and another search could give a different one", "on this polar face the barrier is rough, as the potential's slope in the semiconductor's middle is followed in a straight line to the face", "every interface is clean and at 0 K; the search lets the outer 3 to 4 Å of each crystal mix, which for a reactive metal can take up most or all of the contact, as that may be only 11 Å thick", "the search is short and can miss the lowest arrangement, and the barriers have no image lowering or band bending", "the k-mesh is shifted to leave out the zone's centre, so states at a band's very edge aren't sampled; a negative barrier means that the Fermi level lies in the band, and its size is rough", "VASP supplied the band edges' small steps from the k-mesh to the true extrema, and the spin–orbit shift", "the search could add or remove outer atoms, so the element that meets the contact needn't be the one that usually ends this face"], "electron_barrier_eV": 0.86, "hole_barrier_eV": 2.05, "hse06_band_gap_eV": 2.91, "interface_energy_J_per_m2": 1.89, "interface_energy_with_no_reservoir_J_per_m2": 2.45, "values_are": "means over the cells", "cells_without_a_result": 0, "barrier_standard_error_eV": 0.27, "barrier_standard_error_is": "from the 0.27 eV by which such a contact's cells usually scatter", "chemical_potentials_against_the_elements_eV": {"Si": -0.36, "C": -0.36, "Nb": -1.12, "Pt": -1.12}, "cells": [{"contact_face": "(100)", "contact_strains_percent": [6.6, -4.5], "area_angstrom2": 57.4, "formula": "C56Nb16Pt18Si79", "electron_barrier_eV": 0.86, "hole_barrier_eV": 2.05, "interface_energy_J_per_m2": 1.89, "rough_electron_barrier_at_the_opposite_face_eV": 1.32, "k_mesh": [4, 4, 1], "largest_force_eV_per_angstrom": 0.063, "relaxation_settled": true, "thickest_mixed_layer_angstrom": 0.0, "contact_atoms": 50, "contact_atoms_over_3.6_angstrom_from_the_semiconductors": 34, "structure_from_the_learned_potential": {"lattice_angstrom": [[6.153, 5.329, 0.0], [-7.692, 2.664, 0.0], [3.825, 0.728, 35.839]], "species": ["Pt", "Pt", "Nb", "Nb", "Nb", "Nb", "Si", "Si", "Pt", "Si", "Si", "Pt", "Pt", "Pt", "Si", "Si", "Si", "Si", "Si", "Si", "Si", "C", "C", "C", "C", "C", "C", "C", "Si", "Si", "Si", "Si", "Si", "Si", "Si", "C", "C", "C", "C", "C", "C", "C", "Si", "Si", "Si", "Si", "Si", "Si", "Si", "C", "C", "C", "C", "C", "C", "C", "Si", "Si", "Si", "Si", "Si", "Si", "Si", "C", "C", "C", "C", "C", "C", "C", "Si", "Si", "Si", "Si", "Si", "Si", "Si", "C", "C", "C", "C", "C", "C", "C", "Si", "Si", "Si", "Si", "Si", "Si", "Si", "C", "C", "C", "C", "C", "C", "C", "Si", "Si", "Si", "Si", "Si", "Si", "Si", "C", "C", "C", "C", "C", "C", "C", "Si", "Si", "Si", "Si", "Si", "Si", "Si", "C", "C", "C", "C", "C", "C", "C", "Si", "Si", "Si", "Si", "Si", "Si", "Si", "Pt", "Pt", "Nb", "Nb", "Nb", "Nb", "Pt", "Pt", "Si", "Si", "Si", "Si", "Pt", "Pt", "Nb", "Nb", "Nb", "Nb", "Pt", "Pt", "Si", "Si", "Si", "Si", "Pt", "Pt", "Nb", "Nb", "Nb", "Nb", "Pt", "Pt", "Si", "Si", "Si", "Si"], "cartesian_positions_angstrom": [[-4.447, 5.121, -15.575], [-1.338, 7.783, -15.532], [1.495, 4.406, -14.6], [-1.58, 1.894, -14.569], [-1.871, 5.21, -14.48], [-4.864, 2.607, -14.422], [-1.149, 7.606, -13.089], [-4.486, 5.1, -13.104], [4.193, 4.616, -12.974], [-0.59, 3.744, -12.874], [2.675, 6.444, -12.837], [0.859, 1.925, -12.826], [0.377, 5.878, -12.463], [-2.909, 3.433, -12.33], [4.577, 4.474, -10.563], [0.092, 1.786, -10.498], [1.447, 4.549, -10.439], [-4.556, 4.402, -10.41], [0.01, 7.024, -10.375], [-1.602, 4.397, -10.349], [-3.058, 1.839, -10.314], [3.033, 3.572, -9.904], [-1.491, 0.914, -9.856], [-6.11, 3.51, -9.827], [-1.601, 6.209, -9.816], [-0.013, 3.552, -9.783], [1.573, 6.251, -9.664], [-3.088, 3.567, -9.578], [3.069, 3.561, -7.935], [-1.519, 0.893, -7.918], [-1.563, 6.219, -7.9], [-6.137, 3.544, -7.898], [-0.004, 3.55, -7.882], [1.546, 6.224, -7.813], [-3.083, 3.558, -7.752], [1.543, 2.665, -7.285], [-7.683, 2.667, -7.284], [3.097, 5.325, -7.27], [-0.015, 5.329, -7.259], [-3.093, 5.354, -7.24], [-1.527, 2.653, -7.234], [-4.627, 2.666, -7.2], [-4.623, 2.667, -5.325], [-3.081, 5.344, -5.344], [-1.529, 2.656, -5.341], [-0.007, 5.327, -5.355], [0.003, 0.002, -5.367], [1.543, 2.666, -5.367], [3.085, 5.325, -5.36], [-6.16, 3.558, -4.72], [3.072, 3.554, -4.72], [-3.072, 3.557, -4.72], [-1.537, 6.223, -4.723], [-1.535, 0.882, -4.722], [0.005, 3.551, -4.724], [1.539, 6.211, -4.724], [-6.153, 3.553, -2.831], [3.077, 3.553, -2.831], [-3.077, 3.553, -2.831], [-1.538, 6.217, -2.831], [-1.538, 0.888, -2.831], [0.0, 3.553, -2.831], [1.538, 6.217, -2.831], [0.0, 1.776, -2.204], [1.538, 4.441, -2.204], [-4.615, 4.441, -2.204], [4.615, 4.441, -2.204], [-3.077, 1.776, -2.204], [-1.538, 4.441, -2.204], [0.0, 7.105, -2.204], [0.0, 1.776, -0.317], [1.538, 4.441, -0.317], [-4.615, 4.441, -0.317], [4.615, 4.441, -0.317], [-3.077, 1.776, -0.317], [-1.538, 4.441, -0.317], [0.0, 7.105, -0.317], [-4.615, 2.664, 0.307], [-3.077, 5.329, 0.307], [-1.538, 2.664, 0.307], [0.0, 5.329, 0.307], [0.0, 0.0, 0.307], [1.538, 2.664, 0.307], [3.077, 5.329, 0.307], [-4.615, 2.664, 2.2], [-3.077, 5.329, 2.2], [-1.538, 2.664, 2.2], [0.0, 5.329, 2.2], [0.0, 0.0, 2.2], [1.538, 2.664, 2.2], [3.077, 5.329, 2.2], [0.0, 1.776, 2.831], [1.538, 4.441, 2.831], [-4.615, 4.441, 2.831], [4.615, 4.441, 2.831], [-3.077, 1.776, 2.831], [-1.538, 4.441, 2.831], [0.0, 7.105, 2.831], [-0.012, 1.78, 4.715], [1.549, 4.438, 4.722], [-4.605, 4.443, 4.711], [4.617, 4.444, 4.718], [-3.086, 1.777, 4.722], [-1.539, 4.436, 4.717], [-0.004, 7.089, 4.702], [-6.152, 3.54, 5.283], [3.095, 3.553, 5.366], [-3.074, 3.549, 5.37], [-1.541, 6.206, 5.346], [-1.559, 0.893, 5.364], [0.007, 3.566, 5.356], [1.531, 6.212, 5.368], [-6.159, 3.522, 7.123], [-1.551, 6.212, 7.227], [0.031, 3.577, 7.242], [1.512, 6.22, 7.262], [-1.569, 0.894, 7.259], [3.1, 3.528, 7.263], [-3.058, 3.549, 7.268], [1.573, 2.608, 7.759], [6.127, 5.328, 7.761], [-1.49, 2.682, 7.878], [-4.621, 2.672, 7.862], [3.026, 5.302, 7.919], [-3.047, 5.305, 7.919], [-0.029, 5.379, 7.95], [1.504, 2.155, 9.56], [0.103, 0.243, 9.602], [-1.091, 2.822, 9.73], [-4.904, 2.755, 9.744], [2.719, 5.312, 9.795], [-2.87, 5.138, 9.832], [-0.206, 5.704, 9.898], [1.069, 3.939, 10.918], [-1.782, 1.003, 11.003], [-1.876, 6.755, 11.633], [-4.552, 4.553, 11.668], [1.549, 6.634, 11.813], [-1.72, 3.872, 11.992], [0.211, 1.862, 12.81], [3.233, 4.524, 12.857], [0.889, 4.111, 13.355], [-2.162, 1.473, 13.363], [-6.064, 2.776, 13.321], [-3.0, 5.469, 13.666], [-0.57, 5.843, 13.97], [-3.725, 3.136, 14.008], [5.334, 5.271, 14.896], [2.199, 2.548, 14.889], [-0.963, 3.133, 15.168], [2.119, 5.813, 15.163], [-5.812, 2.534, 15.928], [-2.758, 5.217, 16.078], [-3.457, 2.913, 16.511], [-0.376, 5.578, 16.482], [0.399, 1.575, 16.72], [3.464, 4.261, 16.689], [-1.973, 1.212, 17.226], [1.104, 3.87, 17.195], [-1.667, 7.162, 18.052], [-4.839, 4.42, 18.078], [-1.622, 3.912, 18.32], [1.43, 6.592, 18.306], [0.173, 1.832, 19.227], [3.249, 4.5, 19.143], [-2.17, 1.427, 19.719], [0.895, 4.115, 19.671], [-6.036, 2.811, 20.054], [-2.985, 5.464, 19.961]]}, "structure_relaxed_in_r2scan": {"lattice_angstrom": [[6.153, 5.329, 0.0], [-7.692, 2.664, 0.0], [3.952, 0.677, 35.845]], "species": ["Pt", "Pt", "Nb", "Nb", "Nb", "Nb", "Si", "Si", "Pt", "Si", "Si", "Pt", "Pt", "Pt", "Si", "Si", "Si", "Si", "Si", "Si", "Si", "C", "C", "C", "C", "C", "C", "C", "Si", "Si", "Si", "Si", "Si", "Si", "Si", "C", "C", "C", "C", "C", "C", "C", "Si", "Si", "Si", "Si", "Si", "Si", "Si", "C", "C", "C", "C", "C", "C", "C", "Si", "Si", "Si", "Si", "Si", "Si", "Si", "C", "C", "C", "C", "C", "C", "C", "Si", "Si", "Si", "Si", "Si", "Si", "Si", "C", "C", "C", "C", "C", "C", "C", "Si", "Si", "Si", "Si", "Si", "Si", "Si", "C", "C", "C", "C", "C", "C", "C", "Si", "Si", "Si", "Si", "Si", "Si", "Si", "C", "C", "C", "C", "C", "C", "C", "Si", "Si", "Si", "Si", "Si", "Si", "Si", "C", "C", "C", "C", "C", "C", "C", "Si", "Si", "Si", "Si", "Si", "Si", "Si", "Pt", "Pt", "Nb", "Nb", "Nb", "Nb", "Pt", "Pt", "Si", "Si", "Si", "Si", "Pt", "Pt", "Nb", "Nb", "Nb", "Nb", "Pt", "Pt", "Si", "Si", "Si", "Si", "Pt", "Pt", "Nb", "Nb", "Nb", "Nb", "Pt", "Pt", "Si", "Si", "Si", "Si"], "cartesian_positions_angstrom": [[-4.548, 5.161, -15.58], [-1.466, 7.844, -15.475], [1.35, 4.414, -14.573], [-1.686, 1.988, -14.566], [-1.924, 5.224, -14.458], [-4.933, 2.629, -14.335], [-1.141, 7.543, -13.034], [-4.565, 5.098, -13.114], [4.189, 4.625, -13.025], [-0.68, 3.769, -12.763], [2.673, 6.434, -12.777], [0.705, 1.9, -12.893], [0.386, 5.854, -12.44], [-3.008, 3.476, -12.318], [4.567, 4.477, -10.566], [0.081, 1.792, -10.503], [1.43, 4.566, -10.427], [-4.551, 4.404, -10.396], [0.01, 7.022, -10.373], [-1.595, 4.397, -10.351], [-3.077, 1.833, -10.312], [3.024, 3.578, -9.902], [-1.5, 0.915, -9.854], [-6.118, 3.517, -9.828], [-1.607, 6.21, -9.809], [-0.011, 3.546, -9.762], [1.568, 6.256, -9.634], [-3.085, 3.565, -9.568], [3.064, 3.562, -7.934], [-1.52, 0.897, -7.922], [-1.568, 6.217, -7.901], [-6.137, 3.54, -7.901], [-0.004, 3.543, -7.877], [1.548, 6.228, -7.801], [-3.08, 3.555, -7.753], [1.543, 2.659, -7.276], [-7.687, 2.668, -7.277], [3.1, 5.325, -7.259], [-0.017, 5.326, -7.254], [-3.097, 5.351, -7.235], [-1.527, 2.652, -7.22], [-4.626, 2.67, -7.189], [-4.625, 2.666, -5.324], [-3.084, 5.343, -5.348], [-1.53, 2.655, -5.34], [-0.01, 5.326, -5.358], [0.002, 0.0, -5.367], [1.543, 2.665, -5.367], [3.087, 5.322, -5.359], [-6.16, 3.558, -4.714], [3.072, 3.553, -4.714], [-3.074, 3.557, -4.715], [-1.54, 6.22, -4.719], [-1.536, 0.882, -4.716], [0.004, 3.552, -4.72], [1.539, 6.21, -4.719], [-6.153, 3.553, -2.831], [3.077, 3.553, -2.831], [-3.077, 3.553, -2.831], [-1.538, 6.217, -2.831], [-1.538, 0.888, -2.831], [0.0, 3.553, -2.831], [1.538, 6.217, -2.831], [0.0, 1.776, -2.204], [1.538, 4.441, -2.204], [-4.615, 4.441, -2.204], [4.615, 4.441, -2.204], [-3.077, 1.776, -2.204], [-1.538, 4.441, -2.204], [0.0, 7.105, -2.204], [0.0, 1.776, -0.317], [1.538, 4.441, -0.317], [-4.615, 4.441, -0.317], [4.615, 4.441, -0.317], [-3.077, 1.776, -0.317], [-1.538, 4.441, -0.317], [0.0, 7.105, -0.317], [-4.615, 2.664, 0.307], [-3.077, 5.329, 0.307], [-1.538, 2.664, 0.307], [0.0, 5.329, 0.307], [0.0, 0.0, 0.307], [1.538, 2.664, 0.307], [3.077, 5.329, 0.307], [-4.615, 2.664, 2.2], [-3.077, 5.329, 2.2], [-1.538, 2.664, 2.2], [0.0, 5.329, 2.2], [0.0, 0.0, 2.2], [1.538, 2.664, 2.2], [3.077, 5.329, 2.2], [0.0, 1.776, 2.831], [1.538, 4.441, 2.831], [-4.615, 4.441, 2.831], [4.615, 4.441, 2.831], [-3.077, 1.776, 2.831], [-1.538, 4.441, 2.831], [0.0, 7.105, 2.831], [-0.005, 1.779, 4.717], [1.55, 4.443, 4.726], [-4.604, 4.444, 4.714], [4.618, 4.446, 4.719], [-3.085, 1.779, 4.726], [-1.539, 4.44, 4.718], [-0.002, 7.09, 4.703], [-6.146, 3.536, 5.283], [3.096, 3.555, 5.36], [-3.074, 3.551, 5.369], [-1.539, 6.21, 5.342], [-1.556, 0.896, 5.353], [0.007, 3.566, 5.345], [1.529, 6.217, 5.37], [-6.156, 3.532, 7.128], [-1.544, 6.218, 7.229], [0.029, 3.575, 7.23], [1.508, 6.221, 7.273], [-1.565, 0.896, 7.248], [3.098, 3.534, 7.261], [-3.056, 3.558, 7.275], [1.569, 2.614, 7.745], [6.133, 5.334, 7.757], [-1.492, 2.683, 7.871], [-4.624, 2.678, 7.878], [3.028, 5.313, 7.909], [-3.041, 5.32, 7.911], [-0.03, 5.36, 7.948], [1.492, 2.149, 9.541], [0.044, 0.296, 9.595], [-1.046, 2.749, 9.717], [-4.793, 2.79, 9.772], [2.735, 5.319, 9.785], [-2.836, 5.247, 9.817], [-0.201, 5.552, 9.904], [1.19, 3.903, 10.954], [-1.818, 1.006, 11.034], [-1.8, 6.821, 11.593], [-4.471, 4.636, 11.616], [1.494, 6.59, 11.799], [-1.671, 3.873, 11.953], [0.248, 1.842, 12.809], [3.282, 4.513, 12.882], [0.9, 4.126, 13.348], [-2.16, 1.507, 13.362], [-6.046, 2.78, 13.35], [-2.945, 5.474, 13.663], [-0.553, 5.85, 13.99], [-3.717, 3.16, 13.981], [5.326, 5.27, 14.889], [2.215, 2.568, 14.917], [-0.882, 3.12, 15.172], [2.16, 5.812, 15.185], [-5.786, 2.537, 15.931], [-2.724, 5.218, 16.076], [-3.412, 2.906, 16.469], [-0.338, 5.567, 16.484], [0.434, 1.56, 16.756], [3.493, 4.245, 16.703], [-1.946, 1.215, 17.254], [1.111, 3.869, 17.251], [-1.627, 7.164, 18.052], [-4.782, 4.415, 18.078], [-1.641, 3.9, 18.375], [1.459, 6.612, 18.331], [0.193, 1.823, 19.26], [3.276, 4.496, 19.115], [-2.163, 1.446, 19.735], [0.9, 4.121, 19.68], [-6.03, 2.808, 20.085], [-2.983, 5.474, 20.003]]}}], "notes_on_the_results": {"notes": ["the search could add or remove atoms at the chemical potentials given, as if from a reservoir, and the interface energy includes what that gained; had the two crystals been their only source, with pure elements left over, the same cells would give 2.45 J/m², or less if those elements reacted in turn"]}, "run_times": ["structure search with the learned potential PET-MAD, 2 runs (169 to 198 atoms): 958 to 1,456 s each on 16 vCPUs (AMD EPYC).", "r²SCAN relaxation in our DFT code (169 atoms): 304 s on 16 vCPUs (Intel Xeon).", "r²SCAN single point in our DFT code (169 atoms): 407 s on 16 vCPUs (AMD EPYC)."]}